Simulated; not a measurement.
{"formula": "Al0.923B0.077As", "space_group": "F-43m", "property": "random alloy", "of": {"alloy": "Al1-xBxAs", "x": 0.077}, "method": {"name": "r²SCAN on a special quasirandom cell of 130 atoms, at 0 K and without the entropy of mixing; the gap is HSE06's without spin–orbit coupling, self-consistent on one k-point, plus what a dense mesh adds in the end members, and with degenerate band edges averaged", "program": "The DFT code, and icet 4.0 for the arrangement", "known_error": "In our tests on 14 alloys of tetrahedral semiconductors, the gap (with spin–orbit coupling, where that was calculated) was on average 0.2 eV narrower than the measured one (mostly at low temperature); and outside the nitrides the bowing was on average 0.1 eV off, and usually too small."}, "notes": ["A point with no name holds a band edge of an end member, and in the alloy may lie on a valley's slope.", "The gap with spin–orbit coupling is HSE06's, less the 0.09 eV that the coupling takes from the end members' gaps in r²SCAN, in proportion.", "In our tests two codes' mixing energies differed by up to 1.3 meV per atom, which here would be 0.04 eV in the interaction parameter.", "The distances are means over each shared site's 4 nearest atoms.", "Our list of phases has no other structure of this formula, so none was compared.", "Coordinates of k are in the reciprocal axes of the conventional cell."], "structure": {"cell": {"a": 5.611}, "sites": [[{"Al": 0.923, "B": 0.077}, "4a", 0, 0, 0], ["As", "4c", 0.25, 0.25, 0.25]], "relaxed_in": "r²SCAN", "starting_structure": "one between the relaxed AlAs and BAs, both begun in the structure of AlAs, which is a measured one from the Crystallography Open Database"}, "values": {"band_gap_eV": 2.0, "band_gap_with_spin_orbit_eV": 1.91, "gap_type": "indirect", "valence_top_at": "Γ", "conduction_bottom_at": "X", "gaps_to_the_conduction_edge_at_other_points_eV": {"near k = (0.78, 0, 0)": 2.25}, "bowing_at_this_x_eV": 1.27, "end_members_gaps_in_this_structure_eV": {"AlAs": 2.09, "BAs": 1.83}, "mixing_energy_meV_per_atom": 42.0, "interaction_parameter_eV_per_shared_site": 1.184, "formation_energy_eV_per_atom": -0.544, "density_g_per_cm3": 3.78, "volume_Å3_per_atom": 22.09, "volume_above_vegards_law_percent": 0.1, "mean_nearest_neighbour_distances_Å": {"Al–As": 2.45, "B–As": 2.17}}, "ground_state": {"method": "r²SCAN", "program": "dft", "energy_above_hull_meV_per_atom": 42}, "notes_on_the_results": {"notes": ["The bowing is of the gap from Γ to X, which is 2.09 eV in AlAs and 2.07 in BAs.", "The structure is the supercell's average, in AlAs's symmetry, and the atoms lie up to 0.35 Å from its sites. A learned potential took the relaxation's first steps, and DFT finished it.", "The formation energy is relative to fcc Al, α-rhombohedral B and black As (not its usual form)."]}, "run_times": {"this_property": ["r²SCAN single point, 6 runs (2 atoms): from 5 s (6×6×6 k-mesh, spin-polarised) to 9 s (520 k-points) on 4 vCPUs, summing to 35 s.", "r²SCAN relaxation, 2 runs (2 atoms): 3 s (6×6×6 k-mesh, 4 steps) and 6 s (7×7×7 k-mesh, 2 steps) on 4 vCPUs.", "r²SCAN relaxation (130 atoms, 2×2×2 k-mesh, 4 steps): 3.0 min on 16 vCPUs (AMD EPYC).", "r²SCAN single point with band energies, 8 runs (2 atoms): from 3 s (6×6×6 k-mesh, bands at 12 k-points) to 5 s (65 k-points, bands at 3 k-points) on 4 vCPUs, summing to 33 s.", "r²SCAN single point with band energies (130 atoms, 1 k-point, bands at 7 k-points): 79 s on 16 vCPUs (AMD EPYC).", "The learned potential PET-MAD, first guess at the structure, which DFT may not use (2 atoms): 9 s on 4 vCPUs (Intel Xeon).", "The learned potential PET-MAD, relaxations of the shaken end members, with the choice of their supercell (130 atoms): 42 s on 4 vCPUs (Intel Xeon).", "HSE06 single point with band energies, 4 runs (2 atoms, bands at 3 k-points): from 6 s to 13 s (both of those: 65 k-points) on 16 vCPUs (AMD EPYC), summing to 37 s.", "icet and the learned potential PET-MAD, search for a special quasirandom structure, and its relaxation to start DFT from (130 atoms): 34 s on 4 vCPUs (Intel Xeon).", "r²SCAN+SOC single point with band energies, 2 runs (2 atoms, 65 k-points, bands at 3 k-points): 5 to 7 s each on 4 vCPUs (AMD EPYC).", "HSE06 single point with unfolded bands (130 atoms, 1 k-point, bands at 3 k-points): 38 min on 32 vCPUs (AMD EPYC).", "Together these used 22 vCPU-hours.", "Its runs, timed or not, include those on its pure end members."]}}